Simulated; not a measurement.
{"formula": "LuNiSb", "space_group": "F-43m", "property": "Bader charges", "method": {"name": "r²SCAN, with Bader's analysis of the density", "program": "our DFT code", "known_error": "In our tests on over 100 crystals, our DFT code's and VASP's mean charges of an element differed by 0.01 e in the median, and by about 0.3 e at most, in perchlorates, where our DFT code's match a calculation with all the electrons."}, "notes": ["A Bader charge is not an oxidation state: in a salt it's usually smaller, and in an alloy it also counts how the atoms share the space.", "Our own script averages the atoms' charges, and gives any maximum of the density on a bond between two like atoms of a non-metal or metalloid to those atoms.", "The values leave out spin–orbit coupling."], "caution": "The crystal's structure or ground state is in some doubt; see the notes after the results.", "values": {"mean_charges_e": {"Lu": 1.59, "Ni": -0.8, "Sb": -0.79}, "mean_basin_volumes_Å3": {"Lu": 14.9, "Ni": 16.5, "Sb": 29.0}}, "structure": {"cell": {"a": 6.225}, "sites": [["Lu", "4a", 0, 0, 0], ["Ni", "4c", 0.25, 0.25, 0.25], ["Sb", "4b", 0.5, 0.5, 0.5]], "relaxed_in": "r²SCAN", "starting_structure": "a measured one from the Crystallography Open Database"}, "ground_state": {"method": "r²SCAN", "program": "our DFT code", "energy_above_hull_meV_per_atom": 0, "magnetic_order": "none"}, "notes_on_the_results": {"notes": ["The remaining notes are on the crystal's structure and ground state.", "Without spin–orbit coupling, a narrow gap in r²SCAN of a compound of Sb, Te, Hg or Tl can be too wide as well as too narrow."]}, "run_times": {"this_property": ["Our DFT code, r²SCAN single point with Bader charges (3 atoms, 9×9×9 k-mesh): 8 s on 4 vCPUs (AMD EPYC)."]}}